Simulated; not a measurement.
{"formula": "LiScO2", "space_group": "I4_1/amd", "property": "Seebeck coefficient against doping and temperature", "of": {"carriers": "holes"}, "method": {"name": "Boltzmann equation at a constant relaxation time, on r²SCAN's bands with spin–orbit coupling", "program": "The DFT code and BoltzTraP2 26.3.1", "known_error": "In our only tests with gaps over 1 eV in r²SCAN, on three oxides and TiCoSb, whose gaps reach 2.2 eV, it fell short of all 14 measured coefficients, typically by a third."}, "notes": ["BoltzTraP2 interpolated the bands from 196 k-points that symmetry leaves distinct, and misses further points near the edges by about 1 meV.", "Each mass is that of one parabolic band with as many holes and the same conductivity or Seebeck coefficient.", "The values without an axis are for grains of all orientations side by side.", "While one sign of carrier conducts, the coefficient depends on how the relaxation time changes with energy, and not on its length. The second set of values has scattering in proportion to the density of states, which in doped crystals missed measurements by more, nearly always falling short, and sometimes had the wrong sign.", "Doping only moves the Fermi level in the static crystal's bands, which is crude at 10²¹ per cm³. Phonon drag and polarons are left out, and whether the crystal can be so doped or so heated isn't calculated.", "The remaining notes are on the crystal's structure and ground state.", "The gap in r²SCAN is typically 20 to 30% too narrow, by our tests."], "caution": "Some of these results are doubtful; see the notes after them.", "structure": {"origin_choice": 2, "cell": {"a": 4.18, "c": 9.277}, "sites": [["Li", "4a", 0, 0.75, 0.125], ["Sc", "4b", 0, 0.25, 0.375], ["O", "8e", 0, 0.25, 0.1461]], "relaxed_in": "r²SCAN", "starting_structure": "a calculated one from the Materials Project"}, "values": {"net_doping_per_cm3": [1e+18, 1e+19, 1e+20, 1e+21], "seebeck_coefficient_microvolt_per_K": {"300 K": [728, 530, 334, 158], "600 K": [825, 627, 429, 237], "900 K": [873, 675, 476, 281]}, "seebeck_coefficient_with_scattering_by_density_of_states_microvolt_per_K": {"300 K": [658, 460, 267, 110], "600 K": [764, 565, 368, 182], "900 K": [818, 620, 422, 229]}, "seebeck_coefficient_by_axis_microvolt_per_K": {"a": {"300 K": [730, 532, 336, 160], "600 K": [826, 628, 430, 238], "900 K": [872, 674, 476, 280]}, "c": {"300 K": [720, 521, 325, 145], "600 K": [820, 621, 424, 234], "900 K": [877, 679, 481, 287]}}, "conductivity_over_relaxation_time_1e18_per_ohm_m_s": {"300 K": [0.017, 0.17, 1.7, 16], "600 K": [0.015, 0.15, 1.5, 15], "900 K": [0.014, 0.14, 1.4, 13]}, "conductivity_over_relaxation_time_by_axis_1e18_per_ohm_m_s": {"a": {"300 K": [0.021, 0.21, 2.1, 20], "600 K": [0.019, 0.19, 1.9, 19], "900 K": [0.018, 0.18, 1.8, 17]}, "c": {"300 K": [0.0078, 0.078, 0.77, 7.1], "600 K": [0.0065, 0.065, 0.65, 6.3], "900 K": [0.0059, 0.059, 0.59, 5.7]}}, "fermi_level_below_the_valence_band_top_eV": {"300 K": [-0.15, -0.09, -0.03, 0.05], "600 K": [-0.36, -0.24, -0.12, 0.01], "900 K": [-0.6, -0.42, -0.24, -0.05]}, "conductivity_mass_in_electron_masses": {"300 K": [1.7, 1.7, 1.7, 1.8], "600 K": [1.9, 1.9, 1.9, 1.9], "900 K": [2.1, 2.1, 2.1, 2.1]}, "seebeck_mass_in_electron_masses": {"300 K": [6.2, 6.2, 6.2, 6.6], "600 K": [6.5, 6.5, 6.5, 6.6], "900 K": [6.3, 6.3, 6.3, 6.3]}, "highest_power_factor_over_relaxation_time_1e10_W_per_m_K2_s": {"300 K": 40, "600 K": 83, "900 K": 110}, "doping_at_that_power_factor_per_cm3": {"300 K": 1e+21, "600 K": 1e+21, "900 K": 1e+21}, "seebeck_coefficient_at_that_power_factor_microvolt_per_K": {"300 K": 158, "600 K": 237, "900 K": 281}, "gap_of_these_bands_eV": 4.52}, "ground_state": {"method": "r²SCAN", "program": "dft", "energy_above_hull_meV_per_atom": 0, "magnetic_order": "none"}, "notes_on_the_results": {"notes": ["The bands have a gap of 4.52 eV, against a gap of 4.52 eV without spin–orbit coupling.", "Within 0.3 eV of their top, the valence bands have maxima at the zone-boundary point k = (0.5, 0.5, 0) (2 valleys, shared by 2 bands), at Γ (one valley, shared by 2 bands) and at Γ (one valley, 0.05 eV lower). Here k is in the reciprocal axes of the conventional cell. Valleys with a barrier of under 15 meV between them count as one.", "The highest power factor is sought among the dopings of 10¹⁷ to 10²¹ per cm³ that give the coefficient the carriers' own sign, and leave the Fermi level within 0.5 eV of the gap. At 300, 600 and 900 K it is still rising at one of those limits.", "The remaining notes are on the crystal's structure and ground state.", "Learned potentials relaxed some other structures of this formula and put them higher, and DFT didn't calculate them, so one may still be lower."]}, "run_times": {"this_property": ["r²SCAN+SOC single point with band energies, 2 runs (8 atoms, 128 k-points): 9 s (bands at 60 k-points) and 9 s (bands at 139 k-points) on 16 vCPUs (AMD EPYC).", "r²SCAN+SOC single point with band energies (8 atoms, 128 k-points, bands at 29 k-points): 10 s on 4 vCPUs (AMD EPYC).", "BoltzTraP2, band interpolation and Boltzmann transport (8 atoms, 10 bands, 196 irreducible k-points): 9 s on 4 vCPUs (Intel Xeon).", "BoltzTraP2, band interpolation and search for valleys (8 atoms, 10 bands, 196 irreducible k-points): 4 s on 4 vCPUs (Intel Xeon).", "Together these used 6.3 vCPU-minutes."]}}